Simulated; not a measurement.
{"material": "amorphous Fe₈₂P₁₃Zr₅", "nominal_atomic_percent": {"Fe": 82.0, "P": 13.0, "Zr": 5.0}, "how_its_cells_were_made": "The learned potential PET-OMat-S 1.0 cooled 4 melts of about 100 atoms (starting temperature 1600 K) at 17 to 18 K/ps, with its pressure corrected to DFT's, to 45% of their starting temperature, and then to 300 K in a few ps. VASP, in r²SCAN at one k-point, with collinear spin from a ferromagnetic start, then relaxed each glass's atoms and volume at 0 K. So fast a quench leaves more disorder than a real glass has, and the composition may really crystallise or unmix.", "cell": "Number 1 of 4. One cell's values scatter about the glass's.", "atoms_in_the_cell": {"Fe": 85, "P": 14, "Zr": 5}, "structure": {"method": "A learned potential's quench, relaxed in r²SCAN by VASP.", "cubic_cell_side_angstrom": 10.915, "positions_angstrom": {"Fe": [[7.82, 3.34, 7.97], [10.05, 10.29, 7.18], [6.6, 10.45, 9.04], [0.79, 1.15, 6.44], [5.49, 0.94, 10.69], [9.15, 1.06, 0.68], [5.51, 10.78, 6.61], [0.43, 4.38, 0.03], [1.16, 6.81, 0.02], [9.35, 8.22, 3.77], [1.49, 10.37, 2.14], [2.78, 3.91, 0.34], [10.16, 4.19, 8.6], [7.02, 1.96, 1.34], [4.28, 1.44, 4.4], [7.52, 6.44, 3.17], [2.99, 3.16, 3.11], [8.46, 10.57, 2.99], [1.65, 1.94, 1.15], [5.98, 2.9, 3.51], [8.28, 9.81, 5.43], [9.49, 1.0, 5.21], [1.69, 0.21, 8.61], [9.87, 7.97, 10.72], [4.2, 10.67, 8.95], [3.47, 7.97, 5.61], [7.9, 2.72, 5.65], [8.42, 2.01, 3.25], [2.88, 5.58, 6.32], [8.33, 8.23, 1.64], [7.73, 0.77, 7.21], [1.86, 5.31, 8.99], [10.09, 9.82, 1.33], [9.85, 3.08, 1.71], [4.36, 4.29, 4.89], [3.15, 10.79, 0.28], [8.77, 5.12, 6.4], [3.42, 1.94, 9.86], [6.77, 0.7, 4.56], [0.56, 8.12, 2.28], [2.51, 2.83, 5.61], [7.67, 1.61, 9.76], [1.08, 7.24, 4.68], [7.36, 8.36, 10.18], [7.36, 10.37, 0.65], [0.26, 2.56, 4.08], [10.11, 7.97, 6.35], [1.81, 7.36, 7.51], [9.87, 1.58, 8.17], [6.72, 4.84, 4.87], [1.35, 9.6, 6.27], [3.61, 3.51, 7.9], [4.19, 6.0, 8.44], [5.69, 6.48, 6.58], [6.01, 7.99, 1.69], [0.26, 5.68, 6.58], [9.05, 10.41, 9.57], [5.49, 2.47, 6.13], [4.43, 9.86, 4.3], [7.58, 4.19, 2.07], [5.56, 1.79, 8.38], [1.31, 2.58, 9.08], [0.42, 0.34, 10.61], [5.34, 7.07, 4.18], [10.76, 10.0, 4.39], [1.9, 0.64, 4.34], [1.3, 4.71, 4.54], [5.52, 10.82, 2.22], [2.02, 5.83, 2.06], [10.6, 0.83, 2.65], [7.45, 6.12, 0.57], [4.47, 2.34, 1.41], [7.71, 7.27, 5.47], [5.37, 6.96, 10.5], [9.15, 4.11, 4.17], [5.15, 9.38, 10.82], [10.36, 3.22, 6.33], [0.61, 8.96, 8.84], [3.1, 8.15, 9.74], [8.52, 3.78, 10.69], [7.45, 8.87, 7.46], [3.33, 1.08, 7.01], [10.69, 6.58, 8.67], [5.21, 8.35, 8.34], [6.78, 9.02, 3.62]], "P": [[9.81, 6.25, 4.74], [5.76, 4.39, 7.53], [5.83, 8.64, 5.82], [9.58, 5.74, 10.46], [3.03, 9.32, 7.68], [0.97, 3.89, 2.28], [1.42, 3.9, 7.22], [3.32, 0.7, 2.49], [3.38, 6.05, 10.87], [2.09, 9.2, 4.05], [10.41, 2.43, 10.36], [1.32, 9.15, 0.21], [9.29, 8.38, 8.51], [3.21, 6.12, 4.0]], "Zr": [[4.97, 5.27, 2.11], [7.64, 6.13, 8.62], [3.39, 8.2, 1.88], [10.08, 5.86, 2.14], [5.72, 3.88, 10.25]]}}, "density": {"method": "The volume that VASP's r²SCAN gave after the learned potential's quench.", "known_error": "Against 31 measured amorphous metals it was 3% high on average, and its root-mean-square error in a change was 9%.", "g_per_cm3": 7.2}}